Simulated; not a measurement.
{"formula": "Tb3Fe5O12", "space_group": "Ia-3d", "property": "the elastic constants, and the bulk, shear and Young's moduli", "method": {"name": "small strains, starting from the crystal as relaxed in revPBE+D3", "program": "our DFT code", "run_in": "revPBE+D3", "as_run": ["Our DFT code strained the relaxed crystal, in revPBE+D3."], "in_general": "The cell is strained slightly along each independent direction, its atoms are relaxed, and the elastic constants are read from the stresses, in the ground state's own method and magnetic order. The moduli are Hill's means for a dense polycrystal at 0 K. They say how a perfect crystal gives at first, and nothing of when it yields or breaks. Our DFT code, VASP or ABINIT gives the forces and stresses, and our own scripts fit the constants to them. Outside our DFT code they also relax the atoms, and they correct VASP's stress for its cutoff.", "caveats": ["Our PAW files hold the 4f electrons of Tb in the core, as those of a trivalent ion, so its 4f moments and levels are left out unless a method treats that shell by name."]}, "notes": ["Our DFT code strained the relaxed crystal, in revPBE+D3."], "structure": {"cell": {"a": 12.402}, "sites": [["Tb", "24c", 0.125, 0, 0.25], ["Fe", "16a", 0, 0, 0], ["Fe", "24d", 0.375, 0, 0.25], ["O", "96h", 0.028, 0.0568, 0.6501]], "relaxed_in": "revPBE+D3", "starting_structure": "a measured one from the Crystallography Open Database"}, "values": {"bulk_modulus_in_GPa": 150, "shear_modulus_in_GPa": 67, "Young's_modulus_in_GPa": 175}, "notes_on_the_results": {"notes": ["Elastic constants in GPa (atoms relaxed under strains of about 1%): C₁₁ = 241, C₁₂ = 105, C₄₄ = 66.4.", "A polycrystal, by Hill's mean: bulk modulus 150 GPa, shear modulus 67.0 GPa, Young's modulus 175 GPa, Poisson's ratio 0.31."]}, "run_times": {"this_calculation": ["Our DFT code, revPBE+D3 relaxation in a fixed cell for the elastic constants, 3 runs (80 atoms, 4×4×4 k-mesh, spin-polarised): from 3.1 min (3 steps) to 25 min (6 steps) on 16 vCPUs, summing to 40 min."]}}